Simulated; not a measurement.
{"formula": "CaYAuSi3", "space_group": "Fmmm", "property": "Mössbauer parameters", "of": {"nucleus": "197Au"}, "method": {"name": "r²SCAN", "program": "dft", "known_error": "Those of linear gold(I) were 11 to 38% too small, and those of square-planar gold(III) up to 1.9 mm/s off, most of all where the measured one is near zero."}, "notes": ["Spin–orbit coupling is left out, which can move the gradients at and beside Au. In our tests it moved some heavy elements' by next to nothing, and Bi's in Bi₂Se₃ by over half.", "The line was fitted to shifts from −1.47 to +2.45 mm/s, so one outside that range may be further off."], "values": {"sites": {"Au": {"isomer_shift_mm_per_s": null, "quadrupole_splitting_mm_per_s": 2.73, "Vzz_1e21_V_per_m2": 25.8, "asymmetry": 0.02, "Vzz_axis": "along b"}}}, "structure": {"cell": {"a": 8.166, "b": 8.392, "c": 14.245}, "sites": [["Ca", "8f", 0.25, 0.25, 0.25], ["Y", "8h", 0, 0.2434, 0], ["Au", "8i", 0, 0, 0.3328], ["Si", "8i", 0, 0, 0.1624], ["Si", "16n", 0.247, 0, 0.081]], "relaxed_in": "r²SCAN", "starting_structure": "a calculated one from the Open Quantum Materials Database"}, "ground_state": {"method": "r²SCAN", "program": "dft", "energy_above_hull_meV_per_atom": 5, "magnetic_order": "none"}, "notes_on_the_results": {"notes": ["The parameters are for atoms at rest. Velocities are for the γ ray of 77.3 keV. The splitting has the sign of eQVzz, for the ground level's tabulated quadrupole moment Q of +547 mb (Stone, IAEA, INDC(NDS)-0833, 2021).", "At Au the isomer shift comes out as +4.31 mm/s.", "By Löwdin's projections in the DFT code, Au's d orbitals hold 9.55 electrons, and dxy + dx²−y² − (dxz + dyz)/2 − dz² is −0.09, with z along the axis of Vzz. These counts move charge from anions to cations, so they compare only between sites with like neighbours, and to about 0.03 electron. A positive imbalance makes Vzz more positive, but uneven p orbitals, which aren't counted, often outweigh it.", "The isomer shift is against a source in Pt, from the density at the nucleus by a straight line that is fitted to the measured shifts of 12 sites. It misses those by nearly a fifth of their range, so the shift isn't given as a value."]}, "run_times": {"this_property": ["r²SCAN single point with electric field gradients (12 atoms, 864 k-points): 64 s on 4 vCPUs (Intel Xeon).", "r²SCAN single point with electric field gradients on a coarser k-mesh as a check (12 atoms, 360 k-points): 19 s on 4 vCPUs (Intel Xeon).", "r²SCAN single point (12 atoms, 360 k-points): 28 s on 4 vCPUs (AMD EPYC).", "Together these used 7.4 vCPU-minutes."]}}